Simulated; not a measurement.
{"formula": "SbSeI", "space_group": "Pnma", "property": "an insulator's band gap by Slater's half-occupation idea, a semilocal stand-in for GW", "method": {"name": "the DFT-1/2 method, starting from the crystal as relaxed in r²SCAN+rVV10", "program": "VASP 6.6.1; Quantum ESPRESSO 7.5 for the free atoms' tabulated potentials", "run_in": "PBEsol-1/2", "in_general": "Ferreira, Marques and Teles's method (2008) adds to PBEsol the change in an atom's potential on losing half an electron, cut off to give the widest gap. It is self-consistent, without spin–orbit coupling. Against Tran and Blaha's measured gaps (2017), ours average 0.3 eV too wide for 32 semiconductors (at worst 1.0), and too narrow for five wide-gap oxides (0.5), seven wide-gap halides (1.0), and copper(I) oxide and halides (0.9). Quantum ESPRESSO's atomic code gives that change in the potential, and VASP the levels. Our own scripts trim the change, add it to the PAW data, choose the shells and radii, and find the band edges.", "caveats": ["Its base functional and its rule for d shells were kept here partly because the alternatives overshot measured gaps further, and this crystal may have been among those compared."]}, "caution": "Some of these results are doubtful; see the notes after them.", "values": {"band_gap_in_PBEsol-1/2_in_eV": 2.29, "excess_of_the_least_direct_gap_over_the_band_gap_in_PBEsol-1/2_in_eV": 0.07}, "structure": {"cell": {"a": 8.835, "b": 4.141, "c": 10.497}, "sites": [["Sb", "4c", 0.1154, 0.25, 0.1293], ["Se", "4c", 0.3357, 0.25, 0.4537], ["I", "4c", 0.015, 0.25, 0.6741]], "relaxed_in": "r²SCAN+rVV10", "starting_structure": "a measured one from the Crystallography Open Database"}, "notes_on_the_results": {"notes": ["Band gap in PBEsol-1/2, by VASP, on the structure that r²SCAN+rVV10 gave: 2.29 eV, indirect, from a point near k = (0, 0.21, 0) to a point near k = (0.39, 0, 0.43). The least direct gap is 2.36 eV, at a point near k = (0.22, 0, 0.33). Here k is in the reciprocal axes of the conventional cell.", "In plain PBEsol, the valence top's projection on the atoms' orbitals is 44% I p and 41% Se p. Half an electron was taken from each of I 5p and Se 4p.", "The radii were scanned on a coarser k-mesh, where plain PBEsol gives a gap of 1.29 eV. With I 5p's potential cut off at 1.84, 2.15 and 2.51 Å, the gap is 2.25, 2.34 and 2.24 eV, against 1.66 without it, so 2.13 Å was taken, at the peak of a curve through those. With Se 4p's potential cut off at 1.60, 1.87 and 2.19 Å, the gap is 2.25, 2.34 and 2.25 eV, against 1.61 without it, so 1.87 Å was taken.", "With the correction, the projection is 54% Se p, 20% Sb s, 13% I p and 12% Sb p at the valence top, and 70% Sb p at the conduction bottom. The tin and lead chalcogenides that we tested have such a top too, and their gaps came out too wide by about 0.6 eV or more, partly for want of spin–orbit coupling.", "Band gap in r²SCAN+rVV10 itself, by our DFT code in the ground state: 1.62 eV, indirect, from a point near k = (0, 0, 0.43) to a point near k = (0.37, 0, 0.43)."], "on_the_method": {"caveats": ["With the correction, the projection is 54% Se p, 20% Sb s, 13% I p and 12% Sb p at the valence top, and 70% Sb p at the conduction bottom. The tin and lead chalcogenides that we tested have such a top too, and their gaps came out too wide by about 0.6 eV or more, partly for want of spin–orbit coupling."]}}, "run_times": {"this_calculation": ["VASP, PBEsol-1/2 ground state and band-edge search, with the coarser runs that choose the correction (12 atoms, 36 k-points): 8.1 min on 16 vCPUs (Intel Xeon)."]}}